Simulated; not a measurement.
{"formula": "BaAu4In2", "space_group": "I4/mmm", "property": "electric field gradients and quadrupole couplings", "method": {"name": "r²SCAN", "program": "dft", "known_error": "These runs use's own PAW data, which differ from the ground state's."}, "notes": ["The gradients are for atoms at rest. Vzz is the tensor's principal value of largest size. A coupling is the size of eQVzz/h, for the isotope's tabulated quadrupole moment Q (Stone, IAEA, INDC(NDS)-0833, 2021).", "Spin–orbit coupling is left out, which can move the gradients at and beside Au and In. In our tests it moved some heavy elements' by next to nothing, and Bi's in Bi₂Se₃ by over half."], "caution": "Some of these results are doubtful; see the notes after them.", "structure": {"cell": {"a": 7.309, "c": 5.897}, "sites": [["Ba", "2a", 0, 0, 0], ["Au", "8h", 0.3085, 0.3085, 0], ["In", "4d", 0, 0.5, 0.25]], "relaxed_in": "r²SCAN", "starting_structure": "a calculated one from the Alexandria database"}, "values": {"sites": {"Ba": {"Vzz_1e21_V_per_m2": -1.91, "asymmetry": 0.0, "isotope": "137Ba", "quadrupole_coupling_size_MHz": 10.9, "highest_NQR_line_MHz": 5.46}, "Au": {"Vzz_1e21_V_per_m2": 7.1, "asymmetry": 0.91, "Vzz_axis": "at right angles to c", "isotope": "197Au", "quadrupole_coupling_size_MHz": 93.9, "highest_NQR_line_MHz": 53.1}, "In": {"Vzz_1e21_V_per_m2": 0.77, "asymmetry": 0.0, "isotope": "115In", "quadrupole_coupling_size_MHz": 14.4, "highest_NQR_line_MHz": 2.4}}}, "ground_state": {"method": "r²SCAN", "program": "dft", "energy_above_hull_meV_per_atom": 51, "magnetic_order": "none"}, "notes_on_the_results": {"notes": ["By Löwdin's projections in the DFT code, Au's d orbitals hold 9.70 electrons, and dxy + dx²−y² − (dxz + dyz)/2 − dz² is −0.02, with z along the axis of Vzz. These counts move charge from anions to cations, so they compare only between sites with like neighbours, and to about 0.03 electron. A positive imbalance makes Vzz more positive, but uneven p orbitals, which aren't counted, often outweigh it.", "The gradient at Au is less sure than the known error says. Those of linear gold(I) were 11 to 38% too small, and those of square-planar gold(III) up to 1.9 mm/s off, most of all where the measured one is near zero.", "At Ba and In, a coarser mesh of k-points may change the gradient by up to a quarter, or by 0.04 × 10²¹ V/m² where it is small.", "Where the asymmetry is near 1, Vzz's sign and axis say little."]}, "run_times": {"this_property": ["r²SCAN single point with electric field gradients (7 atoms, 14×14×14 k-mesh): 93 s on 4 vCPUs (Intel Xeon).", "r²SCAN single point with electric field gradients on a coarser k-mesh as a check (7 atoms, 11×11×11 k-mesh): 43 s on 4 vCPUs (Intel Xeon).", "r²SCAN single point (7 atoms, 9×9×9 k-mesh): 23 s on 4 vCPUs (Intel Xeon).", "Together these used 11 vCPU-minutes."]}}